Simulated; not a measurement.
{"formula": "Cs2GaP3O10", "space_group": "P2_1/c", "property": "relaxed structure and formation energy", "method": {"name": "r²SCAN", "program": "dft", "known_error": "On oxides and halides in our tests, it missed measured formation enthalpies by 0.07 eV per atom and volumes by 1% on average. Its competing phases and elements may have used any of our builds. Put on one zero, their energies agreed within 0.13 meV per atom in nine of ten, but about one magnetic run in fifty ended in another state."}, "notes": ["A learned potential took the relaxation's first steps, and DFT finished it. No distortion of lower symmetry was looked for, except any that an order of spins or orbitals brings, so the crystal may be unstable against one.", "The hull is built from a list of measured and predicted phases of these elements, in the same method. Most of those were relaxed by a learned potential and then loosely by DFT, which in a few left the potential's cell as it was.", "A label such as Cs1 counts that element's sites, in the structure's order.", "The formation energy is relative to bcc Cs, α-Ga, black P (measured enthalpies usually start from red P or else from white P, which lies higher) and O₂ molecules.", "Our list of phases has no other structure of this formula, so none was compared.", "The gap in r²SCAN is typically 20 to 30% too narrow, by our tests."], "structure": {"cell": {"a": 12.373, "b": 9.015, "c": 9.577, "beta": 95.33}, "sites": [["Cs", "4e", 0.0387, 0.1028, 0.237], ["Cs", "4e", 0.3538, 0.1184, 0.994], ["Ga", "4e", 0.3469, 0.649, 0.8555], ["P", "4e", 0.1888, 0.715, 0.5686], ["P", "4e", 0.2413, 0.0359, 0.5796], ["P", "4e", 0.4515, 0.5811, 0.1789], ["O", "4e", 0.073, 0.668, 0.5558], ["O", "4e", 0.1762, 0.1645, 0.6174], ["O", "4e", 0.1888, 0.6133, 0.1279], ["O", "4e", 0.2405, 0.7195, 0.4299], ["O", "4e", 0.2602, 0.6282, 0.6785], ["O", "4e", 0.2656, 0.0227, 0.4283], ["O", "4e", 0.356, 0.0444, 0.6735], ["O", "4e", 0.4319, 0.6818, 0.3012], ["O", "4e", 0.4429, 0.6574, 0.0378], ["O", "4e", 0.4454, 0.5047, 0.7816]], "relaxed_in": "r²SCAN", "before_relaxation": {"source": "a measured one from the Crystallography Open Database", "space_group": "P2_1/c", "cell": {"a": 12.29, "b": 9.016, "c": 9.494, "beta": 94.97}, "sites": [["Cs", "4e", 0.0403, 0.1034, 0.2394], ["Cs", "4e", 0.3532, 0.1207, 0.9931], ["Ga", "4e", 0.3472, 0.648, 0.8549], ["P", "4e", 0.1899, 0.7135, 0.5679], ["P", "4e", 0.2399, 0.0337, 0.5795], ["P", "4e", 0.4508, 0.5819, 0.1794], ["O", "4e", 0.0734, 0.6632, 0.5572], ["O", "4e", 0.1734, 0.163, 0.6188], ["O", "4e", 0.1837, 0.6162, 0.1274], ["O", "4e", 0.2448, 0.7195, 0.4292], ["O", "4e", 0.2579, 0.6328, 0.6815], ["O", "4e", 0.2668, 0.0196, 0.4279], ["O", "4e", 0.3569, 0.041, 0.6771], ["O", "4e", 0.4331, 0.6877, 0.2992], ["O", "4e", 0.4425, 0.6551, 0.0355], ["O", "4e", 0.4448, 0.5039, 0.7841]]}}, "values": {"formation_energy_eV_per_atom": -2.424, "energy_above_hull_meV_per_atom": 0, "cohesive_energy_eV_per_atom": 5.1, "band_gap_eV": 5.19, "gap_is_direct": false, "least_direct_gap_eV": 5.22, "density_g_per_cm3": 3.67, "volume_Å3_per_atom": 16.62, "magnetic_order": "none", "dimensions_of_bonding": 3, "is_polar": false, "nearest_neighbours_Å": {"P–O": 1.48, "Ga–O": 1.93, "Cs–O": 3.0}, "neighbours": {"Cs1": "10 O at 3.00 to 3.94 Å [3 more O at 4.47 to 4.56 Å]", "Cs2": "10 O at 3.09 to 3.49 Å [1 more O at 3.93 Å]", "Ga": "6 O at 1.93 to 2.02 Å [GaO₆ octahedron, angles 85 to 96°]", "P1, P2 and P3": "4 O at 1.48 to 1.65 Å", "O1": "1 P at 1.49 Å and 3 Cs (1 at 3.05, 1 at 3.07 and 1 at 3.26 Å)", "O2": "1 P at 1.48 Å and 4 Cs (2 at 3.00 to 3.25 and 2 at 3.91 to 3.94 Å)", "O3": "2 P at 1.58 and 1.65 Å (133° apart) and 1 Cs at 3.21 Å", "O4, O9 and O10": "1 P at 1.51 to 1.53 Å, 1 Ga at 1.96 to 2.02 Å (P–O–Ga 133 to 142°) and 1 Cs at 3.09 to 3.38 Å", "O5": "1 P at 1.53 Å, 1 Ga at 1.93 Å (P–O–Ga 143°) and 2 Cs at 3.13 and 3.53 Å", "O6 and O8": "1 P at 1.51 to 1.52 Å, 1 Ga at 1.95 to 2.01 Å (P–O–Ga 123 to 143°) and 2 Cs at 3.20 to 3.46 Å", "O7": "2 P at 1.61 and 1.63 Å (126° apart) and 2 Cs at 3.14 and 3.49 Å"}, "shortest_distances_of_other_pairs_Å": {"Cs–P": 3.54}, "lowest_mixture_of_other_formulas": [{"formula": "CsGaP2O7", "space_group": "P2_1/c", "share_of_atoms": 0.688, "formation_energy_eV_per_atom": -2.4, "structure_is_by_analogy": true}, {"formula": "CsPO3", "space_group": "P2_1/c", "share_of_atoms": 0.312, "formation_energy_eV_per_atom": -2.452, "structure_is_from": "the Materials Project"}], "energy_above_that_mixture_meV_per_atom": -8}, "measured": ["Measured at an unlisted temperature: a = 12.290 Å, b = 9.016 Å, c = 9.494 Å and β = 94.97° (Devi and Vidyasagar, Journal of the Chemical Society, Dalton Transactions, 2000; COD 7009288). The relaxed volume is 1.5% larger. In the measured cell, the relaxed fractional coordinates put every atom within 0.07 Å of its measured place."], "notes_on_the_results": {"notes": ["Through its 6 O, Ga shares corners with 6 P. Through its 4 O, P1 shares corners with 2 Ga and 1 P (P–O–P 133°). Through its 4 O, P2 shares corners with 1 Ga and 2 P (P–O–P 126 to 133°). Through its 4 O, P3 shares corners with 3 Ga and 1 P (P–O–P 126°). That count leaves out Cs.", "The relaxed crystal is itself among the listed phases, one from the Materials Project, and the Materials Project or the COD lists a sample in its space group.", "No moments survive from a start with parallel spins.", "The band gap is indirect, from the zone-boundary point k = (0.5, 0, 0) to Γ. At their nearest, the two edges' k-points lie 0.26 Å⁻¹ apart. The least direct gap lies at Γ. Here k is in the reciprocal axes of the conventional cell."]}, "run_times": {"relaxation_and_ground_state": ["The learned potential PET-MAD, first guess at the structure, which DFT may not use (64 atoms): 25 s on 4 vCPUs (AMD EPYC).", "r²SCAN single point, 2 runs (64 atoms): 26 s (36 k-points) and 27 s (12 k-points, spin-polarised) on 16 vCPUs (AMD EPYC).", "r²SCAN relaxation (64 atoms, 12 k-points, 6 steps): 25 s on 16 vCPUs (AMD EPYC).", "r²SCAN single point with band energies, 2 runs (64 atoms, 12 k-points): 18 s (bands at 10 k-points) and 43 s (bands at 49 k-points) on 16 vCPUs (AMD EPYC).", "Together these used 39 vCPU-minutes."]}}